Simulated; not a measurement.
{"formula": "RbK2MnS4", "space_group": "I-42m", "property": "effective masses", "method": {"name": "r²SCAN+rVV10 without spin–orbit coupling or phonons, as the bare bands' conductivity masses, averaged over each edge's carriers at 300 K", "program": "The DFT code and BoltzTraP2 26.3.1"}, "notes": ["A carrier's mass is the harmonic mean over directions.", "The distance to the next band is the least at one k-point, among the states within 0.1 eV of the edge.", "The moments are held in their order, which a real crystal may have lost at 300 K. Another order, even of nearly the same energy, can halve or double a heavy mass.", "The remaining notes are on the crystal's structure and ground state.", "Without a U, the gap in r²SCAN+rVV10 of a compound with moments on an open d shell can be several times too narrow.", "r²SCAN+rVV10 can choose the wrong magnetic order, or give one to a crystal that really has none."], "caution": "Some of these results are doubtful; see the notes after them.", "structure": {"cell": {"a": 7.735, "c": 8.155}, "sites": [["Rb", "2a", 0, 0, 0], ["K", "4d", 0, 0.5, 0.25], ["Mn", "2b", 0, 0, 0.5], ["S", "8i", 0.1607, 0.1607, 0.3573]], "relaxed_in": "r²SCAN+rVV10", "starting_structure": "a calculated one from the Alexandria database"}, "values": {"electron_mass_mₑ": 3.2, "electron_masses_by_direction_mₑ": {"in the ab plane": 2.4, "along c": 8.6}, "electron_density_of_states_mass_mₑ": 4.7, "effective_density_of_conduction_states_at_300_K_per_cm3": 2.6e+20, "distance_to_the_next_conduction_band_of_its_spin_eV": 0.0, "hole_mass_mₑ": 9.1, "hole_masses_by_direction_mₑ": {"in the ab plane": 7.2, "along c": 18}, "hole_density_of_states_mass_mₑ": 14, "effective_density_of_valence_states_at_300_K_per_cm3": 1.3e+21, "distance_to_the_next_valence_band_of_its_spin_eV": 0.0}, "ground_state": {"method": "r²SCAN+rVV10", "program": "dft", "energy_above_hull_meV_per_atom": 144, "magnetic_order": "antiferromagnetic"}, "notes_on_the_results": {"notes": ["HSE06 puts a band edge in another valley, so the masses may differ from these.", "The magnetic cell is twice as large as the crystal's primitive cell. That folds the bands, so the next band can be the same one, brought from another wavevector."], "on_the_method": {"known_error": "We have no test on magnets or on bands as narrow as its electrons' and holes', whose masses depend strongly on the functional, and whose real carriers often hop as small polarons."}}, "run_times": {"this_property": ["r²SCAN+rVV10 single point with band energies, 6 runs (16 atoms, 96 k-points, spin-polarised): from 7 s (bands at 1 k-point) to 2.2 min (bands at 139 k-points) on 16 vCPUs, summing to 5.5 min.", "BoltzTraP2, band interpolation and Boltzmann transport (16 atoms, 20 bands, 239 irreducible k-points): 6 s on 4 vCPUs (AMD EPYC).", "Together these used 88 vCPU-minutes."]}}